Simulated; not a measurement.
{"formula": "MnGeP2", "space_group": "I-42d", "property": "the gap and the moments in HISS, a hybrid with two range separations", "method": {"name": "a middle-range hybrid, starting from the crystal as relaxed in r²SCAN", "program": "dft", "run_in": "HISS", "in_general": "HISS has exact exchange only at middle range (Lucero et al., 2012). Spin–orbit coupling and zero-point motion are left out. Allowing for those, in our tests it usually beat HSE06 in main-group semiconductors above 1.5 eV (tetrahedral ones mostly within 0.3), copper and silver halides, and wide-gap ionic crystals, though there it stays too narrow. Narrower gaps were too wide, and transition-metal oxides' by up to 3 eV. The DFT code gives the levels and the moments, and our own scripts find the band edges among them.", "caveats": ["The authors of HISS fitted its three parameters partly to the band gaps of a small set of solids, and this crystal may have been among them."]}, "notes": ["The DFT code calculated the crystal as relaxed in r²SCAN, with no atom moved and in its magnetic order, in HISS, which has exact exchange only at middle range, on PBE: at most 36%, where two electrons are 0.8 Å apart, and none where they meet or are far apart."], "values": {"band_gap_by_HISS_in_eV": 2.19, "excess_of_the_least_direct_gap_over_the_band_gap_by_HISS_in_eV": 0.5}, "structure": {"cell": {"a": 5.578, "c": 10.585}, "sites": [["Mn", "4a", 0, 0, 0], ["Ge", "4b", 0, 0, 0.5], ["P", "8d", 0.2631, 0.25, 0.125]], "relaxed_in": "r²SCAN", "starting_structure": "a calculated one from the Alexandria database"}, "notes_on_the_results": {"notes": ["Band gap (HISS): 2.19 eV, indirect, from Γ to the zone-boundary point k = (0, 0, 1). The least direct gap is 2.69 eV, at Γ. r²SCAN's own gap is 1.11 eV, and its least direct gap is 1.41 eV. Here k is in the reciprocal axes of the conventional cell.", "Moments in HISS: Mn 4.19 (3.91 before) μB, with a net moment of 0.00 μB per formula unit."]}, "run_times": {"this_calculation": ["HISS single point with band energies (8 atoms, 75 k-points, bands at 6 k-points, spin-polarised): 2.5 min on 16 vCPUs (Intel Xeon)."]}}